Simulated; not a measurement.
{"material": "amorphous SiO₂/largely crystalline HfO₂ with an oxide layer of 75% Dy and 25% Ba", "family": "dipole layers between amorphous silica and largely crystalline hafnia", "design": {"dopant": "Dy", "codopant": "Ba", "share": 25}, "added_cations_1e14_per_cm2": {"Ba": 1.81, "Dy": 5.44}, "method": "Learned potentials made this structure. NEP89 quenched the two films, and PET-MAD relaxed them, and then, with every mass set to 25 u, melted the middle of the stack at 5000 K, held it at 3200 K for 4.5 ps, cooled it to 1400 K in 9 ps and then to 100 K, and relaxed it. r²SCAN in our DFT code at 500 eV (PAW, Γ point, dipole correction) then relaxed it for up to 12 steps, towards 0.12 eV/Å. Atoms tagged 0 stayed where the potentials put them, and those tagged 2 moved as one body. The undoped stacks' and crystalline oxides' values were calculated beforehand in our DFT code, with the same PAW files. A threshold shift is the vacuum step of a blank, which is the same stack with a layer of HfO₂, less this stack's. The learned potential is poor for open 4f shells, so it melted Y in place of Dy, and only the DFT relaxation tells the two apart. There Dy is trivalent, with its 4f electrons held in the core, so their levels are left out of the gap.", "check_against_measurements": "This method missed its check: for six elements, differences between mean shifts were 0.32 V off, where 0.25 was allowed and predicting no change gives 0.44. That supports a large change's direction, and not its size. The other quantities are unchecked. No measured shift was compared for Ba. Measured with Dy alone, in other stacks: about −0.25 V from a 1 nm cap, of which an unknown share reached the interface (Van Elshocht et al., Journal of Vacuum Science and Technology B 27, 209, 2009).", "limits": "There is no silicon channel, gate metal or fixed charge, and the layer was put at the interface by hand. The potentials have no explicit long-range electrostatics. PET-MAD's energies favour large dipoles more than r²SCAN's do, so it probably exaggerates differences between layers. The slab's free faces can set its gap. The melt's height is fixed by an assumed volume for each oxide, which the added thickness mostly repeats.", "note": "This is one small glass. Its step scatters from glass to glass by 0.6 to 1.2 V, depending on the layer, so only the mean of many is a prediction. A state's shares are as our DFT code divides it among the atoms, and another division would give other shares.", "caution": "Some of these results are doubtful; see the notes after them.", "zero_of_the_shifts": "The blank only adds HfO₂ to HfO₂, which should shift nothing, yet its vacuum step lies 0.26 ± 0.05 V from that of the stack with no layer, for an unknown cause. So the zero of these shifts is unsure by about that much, and those from the blank were mostly more negative than the measured ones.", "threshold_shift_of_all_cells_V": {"mean": -0.667, "standard_error": 0.075, "cells": 128, "mean_from_the_stack_with_no_layer": -0.402}, "r2SCAN": {"vacuum_step_hafnia_less_silica_eV": -1.615, "slab_gap_eV": 3.58, "highest_filled_state_shares": {"Si": 0.04, "O": 0.93, "Hf": 0.0, "Dy": 0.0, "Ba": 0.03}, "lowest_empty_state_shares": {"Si": 0.0, "O": 0.51, "Hf": 0.37, "Dy": 0.1, "Ba": 0.02}, "threshold_shift_V": 0.142, "largest_force_left_eV_per_angstrom": 0.415, "dopants": {"Ba": {"effective_coordination_number": 5.62, "oxygen_bond_angstrom": 2.689, "share_of_its_oxygens_on_Si": 0.38, "share_of_its_oxygens_on_Hf": 0.54}, "Dy": {"effective_coordination_number": 4.8, "oxygen_bond_angstrom": 2.238, "share_of_its_oxygens_on_Si": 0.27, "share_of_its_oxygens_on_Hf": 0.68}}, "Si_O_Si_bridges": 43, "oxygens_on_one_Si": 10, "O_O_bonds": 0}, "structure_from_the_learned_potentials": {"cell_angstrom": [10.5, 10.5, 29.0], "elements": "Si Si O O O O O Si O O Si O O O Si O O O Si O O Si Si O O O O Si O O O O Si O Si O Si O Si O O O O O Si O Si Si Si O O Si Si O O O O O O Si O O O O O Si O Si Si O Si O O O O Hf O Hf Hf Hf O O O O O O Hf Hf Hf O O O Hf Hf Hf O O O O O Hf O O O O Hf Hf O O Hf O Hf O O O Hf Hf O O O Hf Hf O O Hf O Hf Hf O Hf O Hf O O O O O O O O O O O O Dy O O O Ba O Ba Dy O O Dy Dy O O O O Dy Dy O", "tags": "0001110101000000110010010001101100011110110111111000000001011011000101102221221221121121121221121121222211112222121212121211112221221111111122221111111111111111111", "positions_angstrom": [[7.484, 8.54, 6.091], [7.099, 0.85, 6.079], [1.597, 6.34, 5.748], [8.091, 0.936, 14.198], [6.255, 6.715, 12.471], [8.368, 0.255, 11.586], [4.735, 9.194, 8.757], [4.419, 10.413, 12.851], [6.748, 2.186, 5.213], [1.433, 9.267, 12.5], [2.865, 2.581, 6.216], [6.34, 3.605, 7.324], [8.898, 7.745, 6.138], [1.711, 3.65, 5.779], [1.023, 4.974, 6.39], [5.766, 0.5, 6.979], [2.013, 4.994, 12.398], [7.616, 3.044, 10.426], [5.43, 6.338, 5.854], [4.28, 2.982, 5.576], [5.608, 3.782, 12.099], [6.027, 9.98, 8.23], [9.657, 0.68, 7.91], [10.155, 2.901, 11.234], [5.428, 6.012, 7.47], [2.886, 7.628, 7.705], [1.308, 4.886, 7.992], [4.758, 7.202, 12.707], [1.368, 6.259, 10.265], [9.919, 5.189, 6.198], [6.815, 10.362, 9.602], [8.686, 4.884, 12.105], [6.574, 5.019, 8.106], [10.076, 2.051, 8.704], [5.82, 3.424, 5.783], [0.846, 0.528, 10.688], [7.534, 0.017, 12.968], [2.395, 1.409, 17.418], [2.66, 5.552, 11.012], [6.456, 7.503, 5.425], [4.867, 2.636, 9.787], [9.672, 4.85, 9.649], [7.07, 8.876, 7.639], [3.392, 4.668, 9.879], [6.016, 3.56, 10.6], [6.252, 4.918, 9.666], [8.906, 3.95, 10.794], [2.028, 10.029, 11.217], [8.226, 9.778, 10.259], [3.097, 2.569, 7.815], [2.08, 8.963, 5.619], [1.762, 10.338, 6.45], [2.645, 7.499, 6.101], [8.332, 1.097, 7.099], [2.472, 10.2, 7.893], [7.482, 9.965, 5.279], [10.321, 6.966, 8.149], [2.463, 8.941, 10.085], [4.007, 6.961, 5.411], [0.416, 5.747, 9.074], [3.374, 0.37, 11.676], [2.395, 1.121, 5.695], [9.334, 10.081, 9.073], [1.98, 2.647, 10.054], [0.201, 0.15, 6.779], [9.241, 6.435, 7.028], [7.943, 5.784, 7.719], [0.508, 2.004, 10.113], [3.154, 8.936, 8.627], [3.774, 0.362, 14.282], [3.367, 3.113, 9.34], [5.884, 4.93, 5.127], [5.592, 4.158, 21.857], [5.595, 7.658, 21.85], [8.12, 0.664, 22.051], [8.584, 7.554, 19.792], [8.117, 7.663, 22.048], [4.336, 0.658, 23.434], [5.913, 5.823, 18.547], [9.586, 4.16, 23.446], [2.866, 7.655, 22.041], [4.106, 6.694, 14.123], [2.411, 2.366, 20.135], [0.345, 0.671, 21.853], [9.878, 2.74, 19.204], [5.257, 7.885, 19.002], [4.337, 4.156, 23.44], [6.32, 2.518, 18.407], [8.267, 7.189, 12.651], [5.626, 2.41, 23.814], [7.782, 8.974, 13.41], [0.342, 4.158, 21.863], [9.586, 7.661, 23.435], [8.68, 7.307, 16.249], [8.69, 4.164, 19.904], [3.186, 2.404, 23.869], [9.013, 9.222, 16.002], [7.886, 6.467, 14.7], [0.378, 9.413, 23.797], [7.527, 9.34, 20.11], [1.754, 9.409, 22.33], [0.344, 7.657, 21.852], [2.87, 0.661, 22.044], [3.187, 9.406, 23.855], [4.4, 5.77, 19.933], [5.988, 9.686, 18.482], [3.029, 4.258, 19.62], [10.26, 6.235, 16.713], [8.436, 5.916, 23.868], [9.589, 0.662, 23.438], [5.597, 0.668, 21.855], [1.75, 2.408, 22.343], [1.721, 4.545, 18.16], [5.626, 9.409, 23.802], [7.304, 5.91, 20.275], [7.002, 5.911, 22.339], [3.018, 0.64, 19.188], [8.118, 4.161, 22.06], [10.24, 6.7, 13.326], [3.188, 5.911, 23.866], [3.438, 7.587, 19.884], [7.005, 9.413, 22.338], [9.785, 5.783, 19.627], [4.506, 8.8, 12.762], [7.999, 0.449, 16.15], [7.436, 2.415, 20.239], [4.335, 7.656, 23.429], [1.75, 5.905, 22.342], [8.439, 9.412, 23.866], [0.772, 6.489, 18.39], [0.376, 5.913, 23.814], [7.002, 2.412, 22.345], [5.189, 6.07, 16.782], [7.52, 0.67, 18.247], [10.189, 8.209, 18.886], [2.45, 9.446, 20.161], [2.595, 7.331, 18.097], [2.043, 8.309, 15.271], [3.926, 9.74, 17.718], [7.609, 7.248, 18.004], [8.438, 2.411, 23.873], [5.626, 5.91, 23.806], [0.378, 2.408, 23.816], [2.866, 4.157, 22.057], [0.11, 4.436, 13.288], [4.738, 3.728, 18.579], [7.414, 4.256, 18.291], [5.953, 0.43, 12.754], [6.026, 4.618, 14.357], [6.184, 2.07, 16.445], [0.719, 10.49, 14.741], [1.846, 7.353, 13.393], [1.96, 6.048, 20.253], [0.574, 3.298, 15.016], [9.003, 0.817, 19.82], [0.618, 2.862, 17.096], [8.358, 8.261, 10.859], [9.674, 1.272, 16.726], [5.022, 0.964, 19.072], [6.17, 9.744, 16.5], [4.357, 0.832, 16.231], [3.849, 7.776, 16.289], [3.657, 6.735, 11.553]]}, "structure_after_r2SCAN": {"cell_angstrom": [10.5, 10.5, 29.0], "elements": "Si Si O O O O O Si O O Si O O O Si O O O Si O O Si Si O O O O Si O O O O Si O Si O Si O Si O O O O O Si O Si Si Si O O Si Si O O O O O O Si O O O O O Si O Si Si O Si O O O O Hf O Hf Hf Hf O O O O O O Hf Hf Hf O O O Hf Hf Hf O O O O O Hf O O O O Hf Hf O O Hf O Hf O O O Hf Hf O O O Hf Hf O O Hf O Hf Hf O Hf O Hf O O O O O O O O O O O O Dy O O O Ba O Ba Dy O O Dy Dy O O O O Dy Dy O", "tags": "0001110101000000110010010001101100011110110111111000000001011011000101102221221221121121121221121121222211112222121212121211112221221111111122221111111111111111111", "positions_angstrom": [[7.484, 8.54, 6.091], [7.099, 0.85, 6.079], [1.597, 6.34, 5.748], [8.353, 1.003, 13.917], [6.364, 6.592, 12.142], [8.498, 0.249, 11.411], [4.735, 9.194, 8.757], [4.666, 10.265, 12.536], [6.748, 2.186, 5.213], [1.547, 9.293, 12.489], [2.865, 2.581, 6.216], [6.34, 3.605, 7.324], [8.898, 7.745, 6.138], [1.711, 3.65, 5.779], [1.023, 4.974, 6.39], [5.766, 0.5, 6.979], [2.117, 5.044, 12.327], [7.618, 3.017, 10.456], [5.43, 6.338, 5.854], [4.28, 2.982, 5.576], [5.508, 3.726, 12.044], [6.027, 9.98, 8.23], [9.657, 0.68, 7.91], [10.18, 2.942, 11.208], [5.428, 6.012, 7.47], [2.886, 7.628, 7.705], [1.308, 4.886, 7.992], [4.917, 7.263, 12.224], [1.337, 6.227, 10.252], [9.919, 5.189, 6.198], [6.842, 10.381, 9.57], [8.739, 4.95, 12.015], [6.574, 5.019, 8.106], [10.076, 2.051, 8.704], [5.82, 3.424, 5.783], [0.859, 0.539, 10.691], [7.674, 0.052, 12.789], [2.873, 1.59, 16.755], [2.7, 5.538, 10.88], [6.456, 7.503, 5.425], [4.882, 2.571, 9.754], [9.651, 4.824, 9.579], [7.07, 8.876, 7.639], [3.399, 4.63, 9.764], [6.007, 3.513, 10.574], [6.256, 4.878, 9.66], [8.904, 3.95, 10.745], [2.072, 10.075, 11.196], [8.264, 9.749, 10.137], [3.097, 2.569, 7.815], [2.08, 8.963, 5.619], [1.762, 10.338, 6.45], [2.645, 7.499, 6.101], [8.332, 1.097, 7.099], [2.472, 10.2, 7.893], [7.482, 9.965, 5.279], [10.321, 6.966, 8.149], [2.471, 8.961, 10.086], [4.007, 6.961, 5.411], [0.397, 5.732, 9.044], [3.426, 0.426, 11.658], [2.395, 1.121, 5.695], [9.386, 10.017, 8.988], [1.999, 2.631, 10.059], [0.201, 0.15, 6.779], [9.241, 6.435, 7.028], [7.943, 5.784, 7.719], [0.518, 2.008, 10.103], [3.154, 8.936, 8.627], [4.147, -0.322, 14.095], [3.387, 3.062, 9.323], [5.884, 4.93, 5.127], [6.126, 4.428, 21.171], [6.128, 7.928, 21.164], [8.653, 0.935, 21.365], [9.12, 7.788, 19.023], [8.65, 7.933, 21.362], [4.869, 0.928, 22.748], [6.371, 6.116, 17.899], [10.119, 4.431, 22.76], [3.399, 7.925, 21.355], [4.235, 7.052, 13.682], [2.84, 2.639, 19.453], [0.879, 0.941, 21.167], [10.384, 3.114, 18.586], [5.774, 8.158, 18.39], [4.871, 4.426, 22.754], [6.732, 2.824, 17.78], [8.274, 7.164, 12.442], [6.159, 2.68, 23.128], [7.759, 8.986, 13.188], [0.875, 4.428, 21.177], [10.119, 7.931, 22.749], [9.301, 7.266, 15.548], [9.118, 4.481, 19.224], [3.72, 2.674, 23.183], [9.567, 9.251, 15.401], [7.928, 6.504, 14.42], [0.911, 9.683, 23.111], [8.061, 9.585, 19.392], [2.288, 9.679, 21.644], [0.877, 7.927, 21.166], [3.403, 0.931, 21.358], [3.72, 9.676, 23.169], [4.903, 6.061, 19.341], [6.429, 10.005, 18.008], [3.537, 4.534, 19.012], [10.63, 5.904, 16.179], [8.97, 6.186, 23.182], [10.123, 0.932, 22.752], [6.13, 0.938, 21.169], [2.283, 2.678, 21.657], [2.321, 4.748, 17.478], [6.159, 9.679, 23.116], [7.807, 6.196, 19.595], [7.535, 6.181, 21.654], [3.451, 0.896, 18.557], [8.651, 4.432, 21.374], [10.257, 6.765, 13.424], [3.721, 6.181, 23.18], [3.932, 7.848, 19.239], [7.538, 9.683, 21.652], [10.317, 6.051, 19.017], [4.99, 8.84, 11.892], [8.585, 0.393, 15.776], [7.942, 2.725, 19.564], [4.868, 7.926, 22.744], [2.283, 6.176, 21.656], [8.972, 9.682, 23.18], [1.296, 6.631, 17.672], [0.91, 6.183, 23.128], [7.535, 2.682, 21.659], [5.471, 6.379, 16.232], [7.875, 1.01, 17.666], [10.677, 8.341, 17.968], [2.896, 9.701, 19.506], [3.088, 7.569, 17.512], [2.08, 8.085, 15.144], [4.383, 9.992, 17.17], [8.151, 7.374, 17.292], [8.971, 2.681, 23.188], [6.159, 6.18, 23.12], [0.911, 2.678, 23.131], [3.4, 4.427, 21.371], [0.178, 4.437, 13.15], [5.204, 4.058, 17.975], [7.853, 4.533, 17.6], [6.086, 0.547, 12.652], [6.137, 4.721, 14.208], [6.434, 2.452, 15.865], [1.328, 10.542, 14.787], [1.907, 7.328, 13.22], [2.44, 6.29, 19.572], [0.703, 3.075, 14.623], [9.562, 1.143, 19.008], [1.088, 3.05, 16.691], [8.385, 8.224, 10.676], [10.243, 1.135, 16.762], [5.422, 1.288, 18.476], [6.692, 10.016, 16.038], [4.872, 0.986, 15.642], [4.207, 8.096, 15.696], [3.739, 6.729, 11.217]]}, "notes_on_the_results": {"known_limit": "Where our DFT code holds a lanthanide's 4f shell in the core, it uses pslibrary's PAW files with an added f projector. That projector was set by agreement with VASP, so a repeat in VASP isn't wholly independent. "}, "run_times": ["melt and quench of 2 cells with the learned potential PET-MAD, 64 runs (163 atoms): 2,041 to 4,757 s each on 4 vCPUs (AMD EPYC, Intel Xeon).", "r²SCAN relaxation in our DFT code, 128 runs (163 atoms): 119 to 1,450 s each on 16 vCPUs (AMD EPYC, Intel Xeon).", "HSE06 single point in our DFT code, 4 runs (163 atoms): 458 to 1,595 s each on 16 vCPUs (AMD EPYC, Intel Xeon)."]}